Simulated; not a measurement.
{"formula": "LaCoSn2", "space_group": "Pnma", "property": "Mössbauer parameters", "of": {"nucleus": "119Sn"}, "method": {"name": "r²SCAN", "program": "dft", "known_error": "In our tests its isomer shifts missed 27 measured ones by 0.12 mm/s on average, and its splittings were typically a quarter off, and too large for tin(II)."}, "notes": ["The parameters are for atoms at rest. Velocities are for the γ ray of 23.87 keV. The splitting has the sign of eQVzz, for the excited level's tabulated quadrupole moment Q of −132 mb (Stone, IAEA, INDC(NDS)-0833, 2021). A site's number counts its element's sites in the structure's order.", "The hyperfine field rests on the calculated magnetic order, leaves out its orbital and dipolar parts, and isn't given as a value. At Sb in Pd₂MnSb it was 15% too large (Phys. Rev. C 13, OSTI 7362589).", "The isomer shift is against CaSnO₃ or SnO₂, from the density at the nucleus by a straight line that is fitted to the measured shifts of 27 sites. How well it ranks similar crystals hasn't been tested.", "Spin–orbit coupling is left out, which can move the gradients at and beside Sn. In our tests it moved some heavy elements' by next to nothing, and Bi's in Bi₂Se₃ by over half.", "The gradients are those of the magnetic state, whose order, uneven filling of the orbitals or slight distortion can give a site a gradient or an asymmetry that the structure's symmetry forbids.", "Where the asymmetry is near 1, the signs and Vzz's axis say little.", "The remaining notes are on the crystal's structure and ground state.", "r²SCAN puts the magnetic metals Cr, Fe and Co too low in energy beside many of their compounds, so one that has been made can seem unstable, most of all where that element is among its competing phases."], "caution": "The crystal's structure or ground state is in some doubt; see the notes after the results.", "structure": {"cell": {"a": 7.558, "b": 4.47, "c": 11.537}, "sites": [["La", "4c", 0.1871, 0.25, 0.1385], ["Co", "4c", 0.4999, 0.25, 0.8554], ["Sn", "4c", 0.1448, 0.25, 0.8424], ["Sn", "4c", 0.1351, 0.25, 0.4381]], "relaxed_in": "r²SCAN", "starting_structure": "a calculated one from the Alexandria database"}, "values": {"sites": {"Sn1": {"isomer_shift_mm_per_s": 1.9, "quadrupole_splitting_mm_per_s": -1.41, "Vzz_1e21_V_per_m2": 15.0, "asymmetry": 0.93, "Vzz_axis": "along b", "contact_hyperfine_field_T": null}, "Sn2": {"isomer_shift_mm_per_s": 1.85, "quadrupole_splitting_mm_per_s": 1.66, "Vzz_1e21_V_per_m2": -19.1, "asymmetry": 0.52, "Vzz_axis": "at 42° to its shortest bond (to Co)", "contact_hyperfine_field_T": null}}, "mean_isomer_shift_mm_per_s": 1.87}, "ground_state": {"method": "r²SCAN", "program": "dft", "energy_above_hull_meV_per_atom": 59, "magnetic_order": "antiferromagnetic"}, "notes_on_the_results": {"notes": ["At Sn1 the calculation gives a contact hyperfine field of size 0.5 T.", "At Sn2 the calculation gives a contact hyperfine field of size 6.7 T.", "By Löwdin's projections, Sn1's valence shell holds 1.41 s and 3.01 p electrons, of which the p orbital along the axis of Vzz holds 0.88 electrons, and the two across it 1.07 each on average; Sn2's valence shell holds 1.41 s and 2.89 p electrons, of which the p orbital along the axis of Vzz holds 1.13 electrons, and the two across it 0.88 each on average. These counts move charge from anions to cations, so they compare only between sites with like neighbours, and to about 0.03 electron. In our tests such counts followed large changes of a gradient, but not always those of about 10%. In a few test crystals an s electron was worth about +3.6 mm/s of shift, and a p electron −0.4.", "The remaining notes are on the crystal's structure and ground state.", "Another structure of this formula, one built by analogy with a form of LaNiSn₂, in space group Cmcm, lies 34 meV per atom below the crystal.", "Only some starts reach its moments, and DFT often gives such a metal moments that the real one lacks, so this one's may not be real.", "In its magnetic order, a distortion shifts atoms by up to 0.02 Å, which is averaged out in the structure that is given."]}, "run_times": {"this_property": ["r²SCAN single point with electric field gradients, 2 runs (32 atoms, spin-polarised): 3.5 min (72 k-points) and 6.4 min (144 k-points) on 16 vCPUs (Intel Xeon).", "r²SCAN single point (32 atoms, 120 k-points, spin-polarised): 2.8 min on 16 vCPUs (AMD EPYC).", "Together these used 3.4 vCPU-hours."]}}